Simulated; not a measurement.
{"formula": "ScCo5Al4", "space_group": "P4/mmm", "property": "magnetocrystalline anisotropy and orbital moments", "method": {"name": "r²SCAN with spin–orbit coupling, in the projected form, by second variation, summed by tetrahedra", "program": "dft", "known_error": "On 20 ferromagnetic metals in our tests, given their measured structures and orders, it had the measured easy direction for 16 and the anisotropy constant within a factor of two for 10, but another order can reverse its sign. r²SCAN has no unique form for spins that can tilt. On 60 random magnets with small cells, in the DFT code but with smearing, older PAW data and coarser k-meshes, the spin–orbit part in its multicollinear form, which we trust less, differed from the projected form's by a median of 21%, and had the other sign for 6. In the projected form, second variation came within 10% of self-consistent runs for 56 of the 58 of those that had both."}, "notes": ["The anisotropy is for 0 K, and includes the dipolar energy. We haven't tested the orbital moments against measurements.", "The remaining notes are on the crystal's structure and ground state.", "r²SCAN puts the magnetic metals Cr, Fe and Co too low in energy beside many of their compounds, so one that has been made can seem unstable, most of all where that element is among its competing phases.", "r²SCAN can give a metal moments that are too large, or that the real one lacks, and can choose the wrong order."], "caution": "The crystal's structure or ground state is in some doubt; see the notes after the results.", "structure": {"cell": {"a": 2.878, "c": 14.666}, "sites": [["Sc", "1a", 0, 0, 0], ["Co", "1d", 0.5, 0.5, 0.5], ["Co", "2h", 0.5, 0.5, 0.1168], ["Co", "2h", 0.5, 0.5, 0.3095], ["Al", "2g", 0, 0, 0.2107], ["Al", "2g", 0, 0, 0.404]], "relaxed_in": "r²SCAN", "starting_structure": "a calculated one from the Alexandria database"}, "values": {"anisotropy_constant_MJ_per_m3": 0.19, "anisotropy_energy_meV_per_magnetic_atom": 0.03, "easy_axis": "a", "hard_axis": "b", "direction_is_clear_of_the_k_point_error": true, "orbital_moments_μB": {"spins along a": {"Co1": 0.024, "Co2": 0.036, "Co3": 0.028}, "spins along c": {"Co1": 0.029, "Co2": 0.025, "Co3": 0.028}}}, "ground_state": {"method": "r²SCAN", "program": "dft", "energy_above_hull_meV_per_atom": 43, "magnetic_order": "antiferromagnetic"}, "notes_on_the_results": {"notes": ["In the calculated order, spins are opposed in all of the Co1–Co3 pairs at 2.79 Å and in none of the Co2–Co3 pairs at 2.83 Å. An element's sites are numbered as they come in the structure. The real crystal's pattern can be another.", "Spin–orbit coupling is added to the collinear state by second variation. In r²SCAN the spin moments within atomic spheres are Co1 ±0.62, Co2 ±0.86, Co3 ±0.70 μB.", "The easiest direction is a. Spins along c cost 0.0295 meV per magnetic atom more, and along b, the hardest, 0.0428. The barrier between the first two is K = 0.195 MJ/m³, to within about 0.006 from the k-points and how they are summed. The order has less symmetry than the crystal, and this is for the domain whose spins are reversed by the shortest step along b and kept by that along a.", "In meV per magnetic atom, the energy along c less that along a is made of +0.0273 from spin–orbit coupling in second variation with smearing, +0.0008 from removing the smearing and +0.0014 from the dipolar fields between the atoms (without a sample's shape). Half the change in each element's spin–orbit energy is Sc +0.0003, Co +0.0263, Al +0.0002. That splits what two elements cause together equally between them, and would add up to the first part if second order were exact.", "Orbital moments are means over a site's atoms, projected on orthogonalised (Löwdin) atomic orbitals, in second variation, and positive where parallel to the atom's spin.", "The dipolar part is summed over the spin density of the run without spin–orbit coupling. It leaves out each atom's field on itself, taking an atom to be all the points that lie nearest to it. With touching spheres as the atoms, it would be +0.0010 meV per magnetic atom, in place of +0.0014.", "In its projected form, r²SCAN sees the spin density only along the direction that is being tested, so a tilt of the spins away from that direction has no exchange field.", "The finest k-mesh has 1,600 points. The directions' energies are summed on it by tetrahedra, which have no smearing but converge more slowly with the k-mesh. The density, the spin and orbital moments and the elements' shares have a Gaussian smearing of 0.1 eV. The PAW data and the cutoff, of 561 eV, are the defaults of the DFT code.", "The remaining notes are on the crystal's structure and ground state.", "In its magnetic order, a distortion strains the crystal by up to 1.0%, which is averaged out in the structure that is given."]}, "run_times": {"this_property": ["r²SCAN single point (20 atoms, 200 k-points, spin-polarised): 34 s on 8 vCPUs (Intel Xeon).", "NumPy and SciPy, dipolar sum over the spin density: 8 s on 8 vCPUs (Intel Xeon).", "r²SCAN single point with force-theorem magnetic anisotropy, continued from the converged state (20 atoms, 200 k-points, 1,600-point k-mesh for the non-self-consistent bands, spin-polarised): 4.6 min on 8 vCPUs (Intel Xeon).", "Together these used 42 vCPU-minutes."]}}